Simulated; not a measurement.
{"formula": "CoTiO3", "space_group": "R-3", "property": "the electronic and static permittivities, Born charges and optical vibrations at Γ", "method": {"name": "the dielectric response, starting from the crystal as relaxed in BLYP", "program": "our DFT code", "run_in": "BLYP", "as_run": ["Our DFT code calculated the response to a field and the vibrations at Γ by perturbation theory in BLYP, for the relaxed crystal, in its magnetic order."], "by_quantity": ["birefringence: BLYP, of the electrons alone, at long wavelengths; in size", "refractive index: BLYP, of the electrons alone, at long wavelengths"], "in_general": "Perturbation theory gives the electronic permittivity and, except in most magnets, the Born charges. Where it can't take the ground state's functional, another stands in. Harmonic vibrations give the ions' part. Against measurements, r²SCAN's electronic permittivity was typically 5% off (HSE06's 2%), at worst 31% high or 66% low, and the top frequency 3%. Across 120 crystals, r²SCAN's static permittivity was typically 4% off below 20, and 21% above. Our DFT code gives the electrons' response and force constants. A repeat uses VASP. Our own scripts take slopes where runs give only forces or Berry phases, impose symmetry and sum rules, find the modes, and apply Gonze and Lee's formulas.", "caveats": ["In our tests r²SCAN's ε∞ was 7% above measurement in GaAs, but 29% in Cu₂O, whose band edge has d states."]}, "notes": ["Our DFT code calculated the response to a field and the vibrations at Γ by perturbation theory in BLYP, for the relaxed crystal, in its magnetic order."], "caution": "Some of these results are doubtful; see the notes after them.", "values": {"electronic_permittivity": 12.92, "static_permittivity": 32.4, "refractive_index": 3.595, "birefringence": 1.036, "lowest_optical_vibration_at_Γ_in_cm⁻¹": 143, "highest_vibration_at_Γ_without_the_longitudinal_shift_in_cm⁻¹": 628, "highest_vibration_at_Γ_with_the_longitudinal_shift_in_cm⁻¹": 658}, "structure": {"cell": {"a": 5.119, "c": 14.18}, "sites": [["Co", "6c", 0, 0, 0.1462], ["Ti", "6c", 0, 0, 0.3558], ["O", "18f", 0.0163, 0.3667, 0.9206]], "relaxed_in": "BLYP", "starting_structure": "a measured one from the Crystallography Open Database"}, "notes_on_the_results": {"notes": ["Electronic permittivity ε∞, with the ions held: 15.26 in the plane of a and b and 8.24 along c, with a mean of 12.92. Well below the gap and above the vibrations, the mean gives a refractive index of 3.595, and the birefringence is 1.036, with the lower index for a field along c. In BLYP, whose gaps are usually too narrow, the least direct gap is only 0.35 eV, so the index and the figures that follow from it may be too large. In our tests r²SCAN's ε∞ was 7% above measurement in GaAs, but 29% in Cu₂O, whose band edge has d states.", "Born charges in e, as means over directions: Co +2.33 (principal values +2.14, +2.14 and +2.69), Ti +5.22 (principal values +3.99, +5.83 and +5.83), O −2.51 (principal values −3.48, −2.61 and −1.45).", "Static permittivity, with the ions free and the cell held: 36.9 in the plane of a and b and 23.3 along c, with a mean of 32.4. Of the 19.5 that the ions add to the mean, 8.20 comes from the vibration at 259 cm⁻¹ (kinetic energy 70% O and 21% Co), 3.55 from that at 215 cm⁻¹ (52% Co and 45% O) and 2.11 from that at 204 cm⁻¹ (41% Ti, 40% Co and 19% O). The polar vibrations' mean frequency, weighted by what each adds and taken over inverse squares, is 263 cm⁻¹.", "Optical vibrations at Γ, without the longitudinal shift, run from 143 to 628 cm⁻¹, and number 27. The lowest one's kinetic energy is 91% Co, and the highest one's 98% O. With the field that a long polar wave brings, the highest frequency in any direction is 658 cm⁻¹, and that vibration's kinetic energy is 84% O and 16% Ti."], "on_the_method": {"caveats": ["In BLYP, whose gaps are usually too narrow, the least direct gap is only 0.35 eV, so the index and the figures that follow from it may be too large."]}}, "run_times": {"this_calculation": ["Our DFT code, BLYP DFPT Γ-point phonons, permittivity and Born charges with their ground state (20 atoms, 242 k-points, 968-point k-mesh for the field's response in a reduced basis, spin-polarised): 31 min on 32 vCPUs (AMD EPYC)."]}}